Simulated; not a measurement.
{"formula": "Mg2B24C", "space_group": "P-4n2", "property": "point defect", "of": {"defect": "C vacancy"}, "method": {"name": "HSE06 supercell at one k-point, with the atoms held where r²SCAN left them after a search in PBEsol, and corrected for its size", "program": "VASP 6.6.1, with our DFT code for the band gap and the permittivities, and pydefect 0.10.1 for the correction", "known_error": "This sort of defect wasn't checked systematically, but donors' levels deeper than 0.1 eV were 0.3 eV from measured ones on average, and anion vacancies' 0.5 eV."}, "notes": ["The remaining notes are on the crystal's structure and ground state.", "The gap in r²SCAN is typically 20 to 30% too narrow, by our tests."], "caution": "Some of these results are doubtful; see the notes after them.", "values": {"host_band_gap_eV": 3.39, "stable_charges": null, "transition_levels": [{"charges": "+2/+1", "above_valence_band_eV": 0.85, "below_conduction_band_eV": 2.54}, {"charges": "+1/-1", "above_valence_band_eV": null, "below_conduction_band_eV": null}, {"charges": "-1/-3", "above_valence_band_eV": null, "below_conduction_band_eV": null}, {"charges": "-3/-4", "above_valence_band_eV": 3.22, "below_conduction_band_eV": 0.17}]}, "structure": {"cell": {"a": 8.947, "c": 5.077}, "sites": [["Mg", "2a", 0, 0, 0], ["Mg", "2c", 0, 0.5, 0.25], ["B", "8i", 0.0778, 0.2407, 0.9153], ["B", "8i", 0.0797, 0.3252, 0.5985], ["B", "8i", 0.0926, 0.7692, 0.0874], ["B", "8i", 0.0985, 0.6938, 0.4164], ["B", "8i", 0.116, 0.1283, 0.6245], ["B", "8i", 0.2354, 0.2514, 0.4149], ["C", "2b", 0, 0, 0.5]], "relaxed_in": "r²SCAN", "starting_structure": "a calculated one from the Materials Project"}, "ground_state": {"method": "r²SCAN", "program": "our DFT code", "energy_above_hull_meV_per_atom": 0, "magnetic_order": "none"}, "notes_on_the_results": {"notes": ["Charges from +2 to −4 were calculated, in a supercell of 108 atoms whose images lie 10.2 Å apart. There, at one mean-value k-point, away from Γ, VASP relaxed 23 defect structures with PBEsol, and then, with r²SCAN, the best at each charge that the defect held. A relaxation stops, often at its first step in the second functional, once it is predicted to gain under 4 meV more in the first or 8 meV in the second, and that gain is counted. One that runs out of steps may have up to 50 meV left. The size correction (after Kumagai and Oba) uses a static permittivity of 10.2.", "VASP then ran HSE06 on seven of the defect's structures and on the perfect cell, with the atoms held. Those are the states that were stable in r²SCAN or might become so, and the hybrid hasn't tested any other charge. The valence-band top is the perfect cell's highest level, moved by r²SCAN's step from its k-point to the true top, and the gap of 3.4 eV is HSE06's by our DFT code.", "At a charge of 0 and −2 it was run only without spin, between two states that have spin. So a lower state there may have been missed, and the level that skips it isn't settled.", "As the Fermi level rises through the gap, the defect's charge seems to go from +2 to +1, then −1, then −3, then −4. (+2/+1) lies 0.85 eV above the valence-band top and 2.54 eV below the conduction-band bottom. (+1/−1) isn't settled, and came out 0.92 eV above the valence-band top and 2.47 eV below the conduction-band bottom. It takes more than one electron at once, but there the charge 0 lies 0.03 eV higher, so near that a negative U isn't shown. (−1/−3) isn't settled, and came out 2.30 eV above the valence-band top and 1.09 eV below the conduction-band bottom. It takes more than one electron at once, but there the charge −2 lies 0.07 eV higher, so near that a negative U isn't shown. (−3/−4) lies 3.22 eV above the valence-band top and 0.17 eV below the conduction-band bottom.", "Counting from the valence-band top, the study from r²SCAN's energies, in the same gap, has (+2/0) at 0.94 eV; (0/−1) at 1.06 eV; (−1/−3) at 2.44 eV.", "At a charge of −1, with one unpaired electron and 57% of the atoms' spin on one B, one B atom nearby moves 1.7 Å towards the site, and then has 5 B at 1.72 to 2.06 Å, while one other B atom moves 1.6 Å towards the site. At a charge of +1, with one unpaired electron and 69% of the atoms' spin on four B, its 4 nearest B (at first 1.67 Å away) move about 0.05 Å outwards. At a charge of +2, its 4 nearest B (at first 1.67 Å away) move about 0.15 Å outwards. At a charge of −3, with one unpaired electron and 51% of the atoms' spin on one B, one B atom nearby moves 1.7 Å, into the empty site, and then has 4 B at 1.72 to 1.76 Å, while one other B atom moves 1.6 Å towards the site. At a charge of −4, one B atom nearby moves 1.7 Å, into the empty site, and then has 4 B at 1.72 to 1.77 Å, while one other B atom moves 1.6 Å towards the site.", "That near the conduction-band bottom, and at so high a charge, (−3/−4) may not lie in the gap at all, given the error of the correction for the cell's size.", "At a charge of −3 and −4 it has in effect become B on C's site beside a vacancy of B. No barrier to that change was calculated, so a plain vacancy may persist, with other levels. Only the nearest neighbours are listed, so longer bonds may be left out.", "HSE06 often makes so wide a gap too narrow, by a few tenths of an eV or, in the widest, by over 2 eV, so levels may lie further from one edge or both than is given, and one just inside the true gap may be missed."]}, "run_times": {"this_property": ["Our DFT code, r²SCAN single point (54 atoms, 24 k-points): 19 s on 4 vCPUs (AMD EPYC).", "Our DFT code, HSE06 single point with band energies (54 atoms, 45 k-points, bands at 1 k-point): 2.7 min on 16 vCPUs (AMD EPYC).", "Our DFT code, r²SCAN single point with band energies (54 atoms, 54 k-points, bands at 4 k-points): 11 s on 16 vCPUs (AMD EPYC).", "Our DFT code, r²SCAN DFPT Γ-point phonons, permittivity and Born charges with their ground state (54 atoms, 54 k-points, further k-points of its own for the field's response): 3.8 min on 16 vCPUs (AMD EPYC).", "pydefect, finite-size charge corrections, 31 runs: 2 to 3 s each on 4 vCPUs, summing to 74 s.", "Its runs, timed or not, include those on the perfect crystal, and the semilocal search for the defect's structures."]}}